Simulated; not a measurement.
{"formula": "La3Rh4P4", "space_group": "Immm", "property": "plasma frequency and Fermi velocity", "method": {"name": "r²SCAN", "program": "The DFT code and BoltzTraP2 26.3.1", "known_error": "In our tests on 28 metals, its plasma frequencies missed the measured ones by 13% in the median and were mostly too high, most of all in the magnets Fe and FeSn, at 1.7 and 2.6 times the measured."}, "notes": ["BoltzTraP2 interpolated the bands from 507 irreducible k-points. The sums over the Fermi surface are at 300 K, without spin–orbit coupling. The plasma frequency is Drude's, unscreened. All electrons are taken to have one mean free path λ, which isn't calculated. Correlations that make electrons heavier are left out."], "structure": {"cell": {"a": 4.073, "b": 4.112, "c": 24.461}, "sites": [["La", "2a", 0, 0, 0], ["La", "4j", 0.5, 0, 0.3548], ["Rh", "4i", 0, 0, 0.2475], ["Rh", "4j", 0.5, 0, 0.0976], ["P", "4i", 0, 0, 0.4509], ["P", "4j", 0.5, 0, 0.1946]], "relaxed_in": "r²SCAN", "starting_structure": "a calculated one from the Open Quantum Materials Database"}, "values": {"plasma_frequency_eV": 2.31, "rms_fermi_velocity_1e5_m_per_s": 3.22, "resistivity_times_mean_free_path_1e-16_ohm_m2": 33.5, "lowest_plasma_frequency_eV": 2.15, "highest_plasma_frequency_eV": 2.42, "resistivity_times_mean_free_path_along_best_axis_1e-16_ohm_m2": 28.2, "resistivity_times_mean_free_path_along_worst_axis_1e-16_ohm_m2": 42.1}, "ground_state": {"method": "r²SCAN", "program": "dft", "energy_above_hull_meV_per_atom": 16, "magnetic_order": "none"}, "notes_on_the_results": {"notes": ["The plasma frequency is 2.42 eV along b, 2.36 along c and 2.15 along a, with a root mean square of 2.31. On their own k-mesh, these sums have 0.37 states per eV and atom at the Fermi level.", "The resistivity times λ is 28.2 × 10⁻¹⁶ Ω m² along b, 33.0 along a and 42.1 along c, with a harmonic mean of 33.5."]}, "run_times": {"this_property": ["r²SCAN single point with band energies, 5 runs (11 atoms, 240 k-points): from 9 s (bands at 86 k-points) to 35 s (bands at 507 k-points) on 16 vCPUs (AMD EPYC), summing to 1.8 min.", "BoltzTraP2, band interpolation and Boltzmann transport, 3 runs (11 atoms, 7 bands): from 3 s (86 irreducible k-points) to 3 s (507 irreducible k-points) on 4 vCPUs (AMD EPYC), summing to 9 s.", "Together these used 29 vCPU-minutes."]}}